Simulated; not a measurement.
{"fragment": "MoI2", "formula": "MoI2", "face": "β-Mo₂N(001)", "about": "Part of a network of reactions for the thermal atomic layer deposition of Mo2N on itself. The slab was cut from the crystal at rev-vdW-DF2's lattice (a = 4.244, c = 7.987 Å), and is 10.3 Å thick, with its lowest 67% of atoms held and Mo and N outermost. In rev-vdW-DF2 it had the lowest surface energy of 12 endings with the film's own formula, of 8 low-index faces that aren't polar, each in its smallest cell. In rev-vdW-DF2's tests of this slab with Cl, CO and an adatom, a finer k-mesh than the energies' moved an energy of adsorption by up to 0.03 eV (1.3%), a wider cell (where the site was the same) by 0.01 eV (0.4%), and more held layers by 0.01 eV (0.6%), where the percentages are of those energies' mean size. In rev-vdW-DF2 3.5% of the bulk crystal's phonon modes are imaginary, down to 125i cm⁻¹, so it may distort, though this slab didn't. By that functional's static energies this ending would take up more N wherever the film is stable, so a lone fragment here binds to a face that would probably be partly covered. Vibrations are taken on a rigid slab, so by the reduced mass the stretch of a bond to one of its N, other than H's, can be a quarter or more too low. The film is taken to be this form of the crystal, though it may grow in another, or be amorphous.", "method": "Plane-wave PAW DFT. rev-vdW-DF2 made the structures and vibrations, from starts that learned potentials proposed, and r²SCAN+rVV10, optB88-vdW and RPBE are single points on those structures. optB88-vdW is close kin to rev-vdW-DF2, so their agreement shows little, and RPBE has no dispersion, so it binds large fragments too weakly. A star marks what is adsorbed. Each fragment is alone in its cell on a clean face, where a film that grows is crowded and rough. Energies are electronic, with no zero-point energy unless they say so. The slab is Mo72N36, with its lowest 72 atoms held, in a cell of 1.08 nm² by 25 Å, with a dipole correction. Its k-mesh is 2×2 shifted for structures and 3×3 shifted for energies, which are extrapolated from a Gaussian smearing of 0.2 eV. Each energy had a search for lower electronic states. rev-vdW-DF2's also tested for a magnet, and the other methods have spin only where it found one. Free molecules and solids were relaxed in rev-vdW-DF2 too, in cells and meshes of their own, and each method has one cutoff for them and the slab. Atoms count as bonded within 1.22 times the sum of their covalent radii plus 0.1 Å, and hollows of different stacking aren't told apart. Wavenumbers are with the slab held still, so by the reduced mass the stretch of a bond to one of its atoms is too low, by up to about half where that atom is much the lighter.", "search": "The learned potential PET-MAD relaxed 112 starts, which were made by docking it at random sites. It then tried 64 changes to the lowest. Another learned potential relaxed 144 more starts. DFT relaxed 5 of the proposed structures.", "known_errors": ["Against 9 binding energies of H, O and small molecules on Ru, Rh and Ir, derived from measurements, the mean absolute error was 0.33 eV (29% of the mean size) in rev-vdW-DF2, 0.49 (43%) in r²SCAN+rVV10, 0.33 (29%) in optB88-vdW and 0.29 (25%) in RPBE. In rev-vdW-DF2, all of them were too strong. RPBE's error is mostly that of NH₃ and two alkanes, which it binds too weakly or not at all. In rev-vdW-DF2, 7 differences between them of over 0.2 eV (0.61 on average) were 25% off, and 100% had the right sign. So rev-vdW-DF2 missed our pass mark (0.2 eV and 25%, with differences under 50% off and 85% right in sign). Trends between faces are barely tested. No measured case had a halogen, a precursor or a large ligand, or was on Mo or a compound.", "In all 26 whole reactions that were checked against tabulated enthalpies (of metal halides, carbonyls and RuO₄), all four methods put the way from the gaseous precursor to the film too far uphill, by a mean 1.6 to 1.9 eV a molecule (47% to 57% of the mean size). Their spread doesn't show this error, and how it's shared among the steps is unknown.", "A random 75 early fragments were searched again, about three times as hard and from another seed. In rev-vdW-DF2 that found a state over 0.1 eV lower (3% of a mean formation energy) in 6 of them, by at most 0.8 eV. The larger ones among them had had about 50 to 65 starts on PET-MAD, where later ones have 112."], "first_starts_that_became_something_else_on_PET-MAD": {"MoI* + I*": 27}, "formation_energy_eV": {"reaction": "Mo(solid) + 2 HI(g) → MoI2* + H2(g)", "rev-vdW-DF2": -3.08, "r²SCAN+rVV10": -3.46, "optB88-vdW": -3.26, "RPBE": -1.95, "range": "1.51 eV, 51% of their mean size (0.38 eV without RPBE)", "signs": "agree"}, "in_rev-vdW-DF2": {"bonded": "Mo to 3 Mo and 1 N; I to 2 Mo; I to 1 Mo", "bonds_to_the_slab_Å": {"Mo1–N(s)": [2.06], "Mo1–Mo(s)": [2.24, 2.75, 3.22], "I2–Mo(s)": [2.97, 3.0], "I3–Mo(s)": [2.89]}, "own_bonds_Å": {"Mo1–I2": 2.81, "Mo1–I3": 2.79}, "bader_charge_e": -0.32, "bader_charges_e": {"Mo1": 0.56, "I2": -0.41, "I3": -0.47}, "work_function_eV": {"clean": 4.15, "with_it": 4.24}, "d_band_centre_of_the_bonded_atoms_when_clean_eV": -0.31, "largest_move_of_a_slab_atom_Å": 0.26, "wavenumbers_cm-1": "26 50 56 83 87 112 158 194 242", "poses_and_their_eV_above_it_on_the_structures_mesh": [["Mo to 3 Mo and 1 N; I to 2 Mo; I to 1 Mo", 0.0], ["Mo to 4 Mo; I to 1 Mo (×2)", 0.02], ["Mo to 5 Mo; I to 1 Mo (×2)", 0.02], ["Mo to 5 Mo; I to 1 Mo (×2)", 0.08], ["Mo to 3 Mo and 1 N; I to 2 Mo (×2)", 0.14]], "structure_Å": "Mo1 0.00 0.00 1.54; I2 -2.69 -0.46 2.20; I3 2.39 0.88 2.67; Mo(s) -0.60 1.12 -0.30; N(s) 1.12 -0.65 -0.06; Mo(s) 2.48 1.06 -0.21; Mo(s) -0.58 -2.02 -0.23; Mo(s) -3.50 -1.91 -0.30; Mo(s) -3.55 0.98 -0.25"}, "doubts": ["Some of these results are doubtful; see the notes after them."], "notes_on_the_results": {"doubts": ["It had the program's warning on its electronic state: density in vacuum."]}, "run_times": ["a search for a fragment's poses with the learned potential PET-MAD (111 atoms): 967 s on 16 vCPUs (Intel Xeon).", "relaxations with a learned potential, and not DFT (111 atoms): 21 s on one shared H100.", "rev-vdW-DF2 relaxation of a slab, 6 runs (108 to 111 atoms): 56 to 264 s each on 16 vCPUs (AMD EPYC).", "rev-vdW-DF2 single point on a slab, with a search for lower electronic states, 4 runs (108 to 111 atoms): 35 to 473 s each on 16 vCPUs (AMD EPYC, Intel Xeon).", "r²SCAN+rVV10 single point on a slab, with a search for lower electronic states, 2 runs (108 to 111 atoms): 303 to 332 s each on 16 vCPUs (AMD EPYC, Intel Xeon).", "optB88-vdW single point on a slab, with a search for lower electronic states, 2 runs (108 to 111 atoms): 235 to 247 s each on 16 vCPUs (Intel Xeon).", "RPBE single point on a slab, with a search for lower electronic states, 2 runs (108 to 111 atoms): 106 to 180 s each on 16 vCPUs (AMD EPYC, Intel Xeon).", "rev-vdW-DF2 force constants of an adsorbate by finite differences in the DFT code (111 atoms): 297 s on 16 vCPUs (AMD EPYC)."]}